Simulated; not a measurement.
{"formula": "NaGeBr3", "space_group": "R3c", "property": "relaxed structure and formation energy", "method": {"name": "r²SCAN+rVV10", "program": "dft"}, "notes": ["A learned potential took the relaxation's first steps, and DFT finished it. No distortion of lower symmetry was looked for, except any that an order of spins or orbitals brings, so the crystal may be unstable against one.", "The hull is built from a list of measured and predicted phases of these elements, in the same method. Most of those were relaxed by a learned potential and then loosely by DFT, which in a few left the potential's cell as it was.", "The formation energy is relative to bcc Na, diamond Ge and solid Br₂.", "The gap of a halide in r²SCAN+rVV10 is typically 25 to 35% too narrow, by our tests."], "values": {"formation_energy_eV_per_atom": -1.039, "energy_above_hull_meV_per_atom": 19, "cohesive_energy_eV_per_atom": 2.97, "band_gap_eV": 2.32, "gap_is_direct": false, "least_direct_gap_eV": 2.4, "density_g_per_cm3": 3.76, "volume_Å3_per_atom": 29.58, "magnetic_order": "none", "dimensions_of_bonding": 3, "is_polar": true, "nearest_neighbours_Å": {"Ge–Br": 2.57, "Na–Br": 2.95}, "neighbours": {"Na": "6 Br (3 at 2.95 and 3 at 2.98 Å) [NaBr₆ octahedron, angles 86 to 94°]", "Ge": "6 Br (3 at 2.57 and 3 at 3.19 Å) [GeBr₃ trigonal pyramid]", "Br": "2 Ge at 2.57 and 3.19 Å and 2 Na at 2.95 and 2.98 Å"}, "lowest_mixture_of_other_formulas": [{"formula": "GeBr2", "space_group": "P2_1/c", "share_of_atoms": 0.6, "formation_energy_eV_per_atom": -0.563, "structure_is_from": "the Materials Project"}, {"formula": "NaBr", "space_group": "Fm-3m", "share_of_atoms": 0.4, "formation_energy_eV_per_atom": -1.8, "structure_is_from": "the Materials Project"}], "energy_above_that_mixture_meV_per_atom": 19}, "structure": {"cell": {"a": 7.044, "c": 20.654}, "sites": [["Na", "6a", 0, 0, 0], ["Ge", "6a", 0, 0, 0.1947], ["Br", "18b", 0.0095, 0.3571, 0.4228]], "relaxed_in": "r²SCAN+rVV10", "before_relaxation": {"source": "a calculated one from the Alexandria database", "space_group": "R3c", "cell": {"a": 7.241, "c": 20.905}, "sites": [["Na", "6a", 0, 0, 0], ["Ge", "6a", 0, 0, 0.2], ["Br", "18b", 0.0055, 0.3671, 0.428]]}}, "notes_on_the_results": {"notes": ["Through its 6 Br, Na shares a face with 1 Ge, edges with 3 Ge, and corners with 6 Na (Na–Br–Na 128°) and 3 Ge. Through its 6 Br, Ge shares a face with 1 Na, edges with 3 Na, and corners with 3 Na and 6 Ge (Ge–Br–Ge 135°).", "Another structure of this formula, one built by analogy with a form of RbGeBr₃, in space group Pna2_1, lies 12 meV per atom below the crystal. That structure has a formation energy of −1.052 eV per atom and 29.4 Å³ per atom, and is listed with 20 atoms in its primitive cell. On its own mesh of k-points, that structure's gap is 3.1 eV in r²SCAN+rVV10.", "No moments survive from a start with parallel spins.", "The band gap is indirect, from Γ to the zone-boundary point k = (0, 0.5, 1). The least direct gap lies at Γ. Here k is in the reciprocal axes of the conventional cell."], "on_the_method": {"known_error": "On compounds with a large volume per atom in our tests, it missed measured formation enthalpies by 0.06 eV per atom and volumes by 1.7% on average. Its competing phases and elements may have used any of our builds. Put on one zero, their energies agreed within 0.13 meV per atom in nine of ten, but about one magnetic run in fifty ended in another state."}}, "run_times": {"relaxation_and_ground_state": ["The learned potential PET-MAD, first guess at the structure, which DFT may not use (10 atoms): 10 s on 4 vCPUs (AMD EPYC).", "r²SCAN+rVV10 single point, 2 runs (10 atoms): 16 s (162 k-points) and 28 s (50 k-points, spin-polarised) on 4 vCPUs (Intel Xeon).", "r²SCAN+rVV10 relaxation (10 atoms, 50 k-points, 6 steps): 36 s on 4 vCPUs (Intel Xeon).", "r²SCAN+rVV10 single point with band energies, 2 runs (10 atoms, 50 k-points): 16 s (bands at 9 k-points) and 17 s (bands at 29 k-points) on 4 vCPUs (Intel Xeon).", "Together these used 8.2 vCPU-minutes."]}}